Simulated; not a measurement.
{"formula": "Y7Al2Te2", "space_group": "Imm2", "property": "relaxed structure and formation energy", "method": {"name": "r²SCAN", "program": "dft", "known_error": "On alloys and other crystals with few anions or none in our tests, it missed measured formation enthalpies by 0.05 eV per atom and volumes by 1.5% on average. Its competing phases and elements may have used one too. Put on one zero, their energies agreed within 0.13 meV per atom in nine of ten, but about one magnetic run in fifty ended in another state."}, "notes": ["A learned potential took the relaxation's first steps, and DFT finished it. No distortion of lower symmetry was looked for, except any that an order of spins or orbitals brings, so the crystal may be unstable against one.", "The values with spin–orbit coupling rest on a further run, with no atom moved and the spins started along c. All the others leave it out.", "The hull is built from a list of measured and predicted phases of these elements, in the same method. Most of those were relaxed by a learned potential and then loosely by DFT, which in a few left the potential's cell as it was.", "In our tests the cohesive energies of 22 transition metals missed by 0.4 eV per atom on average, and a compound carries its elements' errors in proportion.", "The states at the Fermi level are averaged over about 0.1 eV.", "A label such as Y1 counts that element's sites, in the structure's order.", "The formation energy is relative to hcp Y (ferromagnetic in r²SCAN, unlike the real metal; the moments lower that metal by about 40 meV per Y atom), fcc Al and trigonal Te.", "Our list of phases has no other structure of this formula, so none was compared.", "r²SCAN can give a metal moments that are too large, or that the real one lacks, and can choose the wrong order."], "structure": {"cell": {"a": 4.357, "b": 15.123, "c": 9.582}, "sites": [["Y", "2a", 0, 0, 0], ["Y", "4d", 0, 0.1298, 0.4005], ["Y", "4d", 0, 0.3192, 0.6159], ["Y", "4d", 0, 0.3547, 0.2394], ["Al", "4d", 0, 0.2313, 0.9201], ["Te", "2a", 0, 0, 0.658], ["Te", "2b", 0, 0.5, 0.7643]], "relaxed_in": "r²SCAN", "before_relaxation": {"source": "a calculated one from the Alexandria database", "space_group": "Imm2", "cell": {"a": 4.382, "b": 14.992, "c": 9.588}, "sites": [["Y", "2a", 0, 0, 0], ["Y", "4d", 0, 0.1288, 0.3992], ["Y", "4d", 0, 0.3168, 0.6138], ["Y", "4d", 0, 0.3584, 0.2407], ["Al", "4d", 0, 0.2304, 0.9189], ["Te", "2a", 0, 0, 0.6557], ["Te", "2b", 0, 0.5, 0.7608]]}}, "values": {"formation_energy_eV_per_atom": -0.764, "energy_above_hull_meV_per_atom": 22, "cohesive_energy_eV_per_atom": 4.45, "band_gap_eV": 0.0, "states_at_fermi_level_per_eV_per_atom": 0.46, "unenhanced_sommerfeld_coefficient_mJ_per_K2_per_mol_of_atoms": 1.08, "density_g_per_cm3": 4.9, "volume_Å3_per_atom": 28.7, "magnetic_order": "antiferromagnetic", "kind_of_order_is_decided_in_this_method": true, "net_moment_μB_per_formula_unit": 0.0, "formation_energy_with_spin_orbit_eV_per_atom": -0.761, "band_gap_with_spin_orbit_eV": 0.0, "states_at_fermi_level_with_spin_orbit_per_eV_per_atom": 0.46, "dimensions_of_bonding": 3, "is_polar": true, "nearest_neighbours_Å": {"Y–Al": 2.97, "Y–Te": 3.08}, "neighbours": {"Y1": "3 Te (1 at 3.28 and 2 at 3.34 Å), 2 Al at 3.58 Å and 8 Y (4 at 3.67 and 4 at 3.98 Å)", "Y2": "2 Al at 3.03 Å, 3 Te (1 at 3.15 and 2 at 3.21 Å) and 7 Y at 3.53 to 3.93 Å", "Y3": "3 Al (2 at 2.97 and 1 at 3.20 Å), 1 Te at 3.08 Å and 8 Y at 3.53 to 3.67 Å", "Y4": "3 Al (2 at 3.07 and 1 at 3.58 Å), 2 Te at 3.19 Å and 8 Y at 3.61 to 3.98 Å", "Al": "9 Y at 2.97 to 3.58 Å", "Te1": "7 Y (2 at 3.15, 4 at 3.19 and 1 at 3.28 Å)", "Te2": "8 Y (2 at 3.08, 4 at 3.21 and 2 at 3.34 Å)"}, "lowest_mixture_of_other_formulas": [{"formula": "Y5Al2Te2", "space_group": "Cmce", "share_of_atoms": 0.818, "formation_energy_eV_per_atom": -0.961, "structure_is_from": "Alexandria"}, {"formula": "Y", "share_of_atoms": 0.182}], "energy_above_that_mixture_meV_per_atom": 22}, "notes_on_the_results": {"notes": ["Through its 1 to 3 Te, each Y shares a face with 0 to 1 Y, edges with 0 to 2 Y, and corners with 7 to 16 Y (Y–Te–Y 69 to 152°). That count leaves out Al.", "The relaxed crystal is itself among the listed phases, one from Alexandria."]}, "run_times": {"relaxation_and_ground_state": ["The learned potential PET-MAD, first guess at the structure, which DFT may not use (11 atoms): 17 s on 4 vCPUs (Intel Xeon).", "r²SCAN single point, 4 runs (11 atoms): from 20 s (128 k-points, light settings) to 85 s (128 k-points, spin-polarised, light settings) on 4 vCPUs (AMD EPYC), summing to 3.3 min.", "r²SCAN single point, 17 runs (spin-polarised): from 24 s (11 atoms, 144 k-points, light settings) to 2.7 min (22 atoms, 72 k-points, light settings) on 16 vCPUs (AMD EPYC), summing to 21 min.", "r²SCAN relaxation, 2 runs (spin-polarised, 5 steps): 38 s (11 atoms, 135 k-points) and 3.4 min (22 atoms, 60 k-points) on 16 vCPUs (AMD EPYC).", "r²SCAN single point, 2 runs (22 atoms, 64 k-points, spin-polarised, light settings): 2.7 to 3.1 min each on 16 vCPUs (AMD EPYC).", "r²SCAN single point with band energies (22 atoms, 144 k-points, bands at 102 k-points, spin-polarised): 3.6 min on 16 vCPUs (AMD EPYC).", "r²SCAN single point with density of states (22 atoms, 32 k-points, 256-point k-mesh for the density of states, spin-polarised): 82 s on 16 vCPUs (AMD EPYC).", "r²SCAN+SOC single point with density of states (22 atoms, 32 k-points, 256-point k-mesh for the density of states): 14 min on 16 vCPUs (AMD EPYC).", "Together these used 14 vCPU-hours."]}}